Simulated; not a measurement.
{"formula": "NiPt", "space_group": "P2", "property": "electric field gradients and quadrupole couplings", "method": {"name": "r²SCAN", "program": "our DFT code", "known_error": "These runs use our DFT code's usual PAW data, as the ground state did."}, "notes": ["The gradients are for atoms at rest. Vzz is the tensor's principal value of largest size. A coupling is the size of eQVzz/h, for the isotope's tabulated quadrupole moment Q (Stone, IAEA, INDC(NDS)-0833, 2021). A site's number counts its element's sites in the structure's order.", "Spin–orbit coupling is left out, which can move the gradients at and beside Pt. In our tests it moved some heavy elements' by next to nothing, and Bi's in Bi₂Se₃ by over half.", "The gradients are those of the magnetic state, whose order, uneven filling of the orbitals or slight distortion can give a site a gradient or an asymmetry that the structure's symmetry forbids. Where it makes a site's atoms differ, the largest is given. An NQR line leaves out the hyperfine field of that order, which would split it.", "The remaining notes are on the crystal's structure and ground state.", "r²SCAN can give a metal moments that are too large, or that the real one lacks, and can choose the wrong order."], "caution": "Some of these results are doubtful; see the notes after them.", "structure": {"cell": {"a": 4.589, "b": 7.997, "c": 4.618, "beta": 109.84}, "sites": [["Ni", "1a", 0, 0, 0], ["Ni", "1a", 0, 0.312, 0], ["Ni", "1b", 0, 0.153, 0.5], ["Ni", "1b", 0, 0.8289, 0.5], ["Ni", "1c", 0.5, 0.1555, 0], ["Ni", "1d", 0.5, 0.6605, 0.5], ["Pt", "1a", 0, 0.6657, 0], ["Pt", "1b", 0, 0.4897, 0.5], ["Pt", "1c", 0.5, 0.4845, 0], ["Pt", "1c", 0.5, 0.8325, 0], ["Pt", "1d", 0.5, 0.3136, 0.5], ["Pt", "1d", 0.5, 0.9887, 0.5]], "relaxed_in": "r²SCAN", "starting_structure": "a calculated one from the Alexandria database"}, "values": {"sites": {"Ni1": {"Vzz_1e21_V_per_m2": -2.15, "asymmetry": 0.44, "isotope": "61Ni", "quadrupole_coupling_size_MHz": 8.42, "highest_NQR_line_MHz": 4.34}, "Ni2": {"Vzz_1e21_V_per_m2": -2.47, "asymmetry": 0.8, "isotope": "61Ni", "quadrupole_coupling_size_MHz": 9.68, "highest_NQR_line_MHz": 5.32}, "Ni3": {"Vzz_1e21_V_per_m2": 2.59, "asymmetry": 0.8, "isotope": "61Ni", "quadrupole_coupling_size_MHz": 10.1, "highest_NQR_line_MHz": 5.58}, "Ni4": {"Vzz_1e21_V_per_m2": -2.63, "asymmetry": 0.01, "isotope": "61Ni", "quadrupole_coupling_size_MHz": 10.3, "highest_NQR_line_MHz": 5.15}, "Ni5": {"Vzz_1e21_V_per_m2": 1.78, "asymmetry": 0.16, "isotope": "61Ni", "quadrupole_coupling_size_MHz": 6.96, "highest_NQR_line_MHz": 3.5}, "Ni6": {"Vzz_1e21_V_per_m2": 0.95, "asymmetry": 0.17, "isotope": "61Ni", "quadrupole_coupling_size_MHz": 3.7, "highest_NQR_line_MHz": 1.86}, "Pt1": {"Vzz_1e21_V_per_m2": -4.78, "asymmetry": 0.15, "Vzz_axis": "at 78° to its shortest bond (to Ni)"}, "Pt2": {"Vzz_1e21_V_per_m2": -4.06, "asymmetry": 0.07, "Vzz_axis": "at 14° to its shortest bond (to Pt)"}, "Pt3": {"Vzz_1e21_V_per_m2": -4.67, "asymmetry": 0.97}, "Pt4": {"Vzz_1e21_V_per_m2": -3.75, "asymmetry": 0.02, "Vzz_axis": "at 90° to its shortest bond (to Ni)"}, "Pt5": {"Vzz_1e21_V_per_m2": 3.7, "asymmetry": 0.64, "Vzz_axis": "towards a neighbouring Ni"}, "Pt6": {"Vzz_1e21_V_per_m2": 2.33, "asymmetry": 0.39, "Vzz_axis": "at 90° to its shortest bond (to Pt)"}}}, "ground_state": {"method": "r²SCAN", "program": "our DFT code", "energy_above_hull_meV_per_atom": 68, "magnetic_order": "ferromagnetic"}, "notes_on_the_results": {"notes": ["At Pt2, a coarser mesh of k-points changes the gradient by 8%.", "At Pt3, a coarser mesh of k-points changes the gradient by 9%.", "At Pt5, a coarser mesh of k-points changes the gradient by 6%.", "At Pt6, a coarser mesh of k-points changes the gradient by 6%.", "By Löwdin's projections in our DFT code, Pt1's d orbitals hold 9.01 electrons, and dxy + dx²−y² − (dxz + dyz)/2 − dz² is +0.05, with z along the axis of Vzz; Pt2's d orbitals hold 9.03 electrons, and dxy + dx²−y² − (dxz + dyz)/2 − dz² is +0.08, with z along the axis of Vzz; Pt3's d orbitals hold 8.99 electrons, and dxy + dx²−y² − (dxz + dyz)/2 − dz² is +0.07, with z along the axis of Vzz. These counts move charge from anions to cations, so they compare only between sites with like neighbours, and to about 0.03 electron. A positive imbalance makes Vzz more positive, but uneven p orbitals, which aren't counted, often outweigh it.", "The gradient at Pt1, Pt2, Pt3, Pt4, Pt5 and Pt6 is what is left of large parts that cancel.", "The gradient at Ni1, Ni2, Ni3, Ni4, Ni5 and Ni6 is less sure than the known error says. In our repeats of gradients over 0.3 × 10²¹ V/m² that passed our other checks, our DFT code's and VASP's sizes differed by over a quarter at 17 of 48 sites of Ni, against 4% of the sites of most other elements.", "At Ni1, Ni2, Ni3, Ni4, Ni5 and Ni6, a coarser mesh of k-points may change the gradient by up to a quarter, or by 0.04 × 10²¹ V/m² where it is small.", "We haven't compared a gradient at Pt1, Pt2, Pt3, Pt4, Pt5 and Pt6 with measurement, so the known error doesn't cover it.", "Where the asymmetry is near 1, Vzz's sign and axis say little.", "The remaining notes are on the crystal's structure and ground state.", "The crystal lies 68 meV per atom above another structure of this formula, one from the Materials Project in space group P4/mmm."]}, "run_times": {"this_property": ["Our DFT code, r²SCAN single point with electric field gradients (12 atoms, 1,152 k-points, spin-polarised): 7.3 min on 16 vCPUs (Intel Xeon).", "Our DFT code, r²SCAN single point with electric field gradients on a coarser k-mesh as a check (12 atoms, 600 k-points, spin-polarised): 2.3 min on 16 vCPUs (Intel Xeon).", "Our DFT code, r²SCAN single point, with its SCF unconverged (12 atoms, 616 k-points, spin-polarised): 11 min on 16 vCPUs (Intel Xeon).", "Our DFT code, r²SCAN single point (12 atoms, 616 k-points, spin-polarised): 8.9 min on 32 vCPUs (Intel Xeon).", "Together these used 10 vCPU-hours."]}}